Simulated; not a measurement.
{"formula": "Sr2Cu3O5", "space_group": "Immm", "property": "Bader charges", "method": {"name": "r²SCAN, with Bader's analysis of the density", "program": "our DFT code", "known_error": "In our tests on over 100 crystals, our DFT code's and VASP's mean charges of an element differed by 0.01 e in the median, and by about 0.3 e at most, in perchlorates, where our DFT code's match a calculation with all the electrons."}, "notes": ["Sites are numbered by element in the order of the structure's list, and are given only where an element's atoms differ by 0.05 e or more.", "A Bader charge is not an oxidation state: in a salt it's usually smaller, and in an alloy it also counts how the atoms share the space.", "Our own script averages the atoms' charges, and gives any maximum of the density on a bond between two like atoms of a non-metal or metalloid to those atoms.", "The remaining notes are on the crystal's structure and ground state.", "A real form can lie above another if it is made at high pressure or temperature. DFT can also misrank two forms, as r²SCAN puts rutile above anatase, and hcp Co above bcc.", "r²SCAN can choose the wrong magnetic order, or give one to a crystal that really has none."], "caution": "The crystal's structure or ground state is in some doubt; see the notes after the results.", "values": {"mean_charges_e": {"Sr": 1.58, "Cu": 1.06, "O": -1.27}, "charges_of_unlike_sites_e": {"Cu1": 0.99, "Cu2": 1.09, "O1": -1.28, "O2": -1.3, "O3": -1.23}, "mean_basin_volumes_Å3": {"Sr": 15.4, "Cu": 10.6, "O": 12.2}}, "structure": {"cell": {"a": 3.409, "b": 3.902, "c": 18.587}, "sites": [["Sr", "4i", 0, 0, 0.3941], ["Cu", "2a", 0, 0, 0], ["Cu", "4i", 0, 0, 0.2112], ["O", "2d", 0.5, 0, 0.5], ["O", "4i", 0, 0, 0.1039], ["O", "4j", 0.5, 0, 0.2823]], "relaxed_in": "r²SCAN", "starting_structure": "a calculated one from the Materials Project"}, "ground_state": {"method": "r²SCAN", "program": "our DFT code", "energy_above_hull_meV_per_atom": 46, "magnetic_order": "antiferromagnetic"}, "notes_on_the_results": {"notes": ["The remaining notes are on the crystal's structure and ground state.", "Another structure of this formula, one from the Materials Project in space group Cmmm, lies 38 meV per atom below the crystal.", "Without a U, the gap in r²SCAN of a compound with moments on an open d shell can be several times too narrow."]}, "run_times": {"this_property": ["Our DFT code, r²SCAN single point with Bader charges (20 atoms, 162 k-points, spin-polarised): 18 s on 16 vCPUs (AMD EPYC)."]}}